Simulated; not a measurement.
{"material": "amorphous SiO₂/largely crystalline HfO₂ with an oxide layer of 75% Th and 25% Ge", "family": "dipole layers between amorphous silica and largely crystalline hafnia", "design": {"dopant": "Ge", "codopant": "Th", "share": 75}, "added_cations_1e14_per_cm2": {"Ge": 1.81, "Th": 5.44}, "method": "Learned potentials made this structure. NEP89 quenched the two films, and PET-MAD relaxed them, and then, with every mass set to 25 u, melted the middle of the stack at 5000 K, held it at 3200 K for 4.5 ps, cooled it to 1400 K in 9 ps and then to 100 K, and relaxed it. r²SCAN at 500 eV (PAW, Γ point, dipole correction) then relaxed it for up to 12 steps, towards 0.12 eV/Å. Atoms tagged 0 stayed where the potentials put them, and those tagged 2 moved as one body. The undoped stacks' and crystalline oxides' values were calculated beforehand in the DFT code, with the same PAW files. A threshold shift is the vacuum step of a blank, which is the same stack with a layer of HfO₂, less this stack's.", "check_against_measurements": "This method missed its check: for six elements, differences between mean shifts were 0.32 V off, where 0.25 was allowed and predicting no change gives 0.44. That supports a large change's direction, and not its size. The other quantities are unchecked. No measured shift was compared for Ge. No measured shift was compared for Th.", "limits": "There is no silicon channel, gate metal or fixed charge, and the layer was put at the interface by hand. The potentials have no explicit long-range electrostatics. PET-MAD's energies favour large dipoles more than r²SCAN's do, so it probably exaggerates differences between layers. The slab's free faces can set its gap. The melt's height is fixed by an assumed volume for each oxide, which the added thickness mostly repeats.", "note": "This is one small glass. Its step scatters from glass to glass by 0.6 to 1.2 V, depending on the layer, so only the mean of many is a prediction. A state's shares are as the DFT code divides it among the atoms, and another division would give other shares.", "zero_of_the_shifts": "The blank only adds HfO₂ to HfO₂, which should shift nothing, yet its vacuum step lies 0.26 ± 0.05 V from that of the stack with no layer, for an unknown cause. So the zero of these shifts is unsure by about that much, and those from the blank were mostly more negative than the measured ones.", "threshold_shift_of_all_cells_V": {"mean": -0.305, "standard_error": 0.062, "cells": 126, "mean_from_the_stack_with_no_layer": -0.036}, "r2SCAN": {"vacuum_step_hafnia_less_silica_eV": -0.543, "slab_gap_eV": 4.047, "highest_filled_state_shares": {"O": 0.95, "Si": 0.0, "Hf": 0.05, "Th": 0.0, "Ge": 0.0}, "lowest_empty_state_shares": {"O": 0.48, "Si": 0.01, "Hf": 0.36, "Th": 0.12, "Ge": 0.03}, "threshold_shift_V": -1.065, "largest_force_left_eV_per_angstrom": 0.11, "dopants": {"Ge": {"effective_coordination_number": 3.93, "oxygen_bond_angstrom": 1.754, "share_of_its_oxygens_on_Si": 0.29, "share_of_its_oxygens_on_Hf": 0.57}, "Th": {"effective_coordination_number": 5.42, "oxygen_bond_angstrom": 2.327, "share_of_its_oxygens_on_Si": 0.41, "share_of_its_oxygens_on_Hf": 0.52}}, "Si_O_Si_bridges": 42, "oxygens_on_one_Si": 12, "O_O_bonds": 0}, "structure_from_the_learned_potentials": {"cell_angstrom": [10.5, 10.5, 29.0], "elements": "O O O Si O Si O Si O O O Si Si O Si O Si O O Si O O O Si Si O O O Si Si O Si O Si O Si O Si O Si O O Si O Si O O O O Si O O O O O O O O O O Si O Si O Si O O O O O Si O Hf Hf O Hf O O O O O O Hf O Hf Hf O Hf O Hf O O O O O Hf Hf Hf O O Hf O Hf O O O O Hf Hf O O O Hf O O O Hf O O Hf O O O Hf O O O O O O Hf O Hf O O O Hf O O Hf O O Hf O O O Th Th O O Th O O O Th Th O O O O Th O O O O Ge Ge O", "tags": "111010011010001111101001000000111001010101100100101101010011110010001110222112122122121111221112111212121121212122121122212221212111212212121221111111111111111111111111", "positions_angstrom": [[2.308, 6.115, 9.702], [3.328, 1.544, 11.099], [4.771, 0.122, 9.571], [3.048, 6.274, 8.234], [5.776, 5.813, 9.658], [3.704, 4.766, 5.768], [3.866, 1.414, 7.279], [3.539, 0.04, 10.593], [2.758, 0.856, 13.779], [5.513, 8.206, 5.154], [6.825, 4.254, 11.848], [8.765, 9.824, 6.086], [5.03, 0.634, 8.096], [2.208, 0.648, 5.33], [4.088, 10.478, 13.387], [6.628, 9.808, 12.034], [5.655, 7.196, 8.802], [0.282, 4.9, 11.214], [8.428, 1.56, 9.632], [8.962, 6.721, 6.278], [6.478, 5.366, 14.145], [8.94, 5.704, 7.557], [10.147, 10.12, 5.242], [1.393, 6.1, 11.059], [7.987, 1.631, 8.073], [7.657, 6.452, 5.307], [0.04, 3.918, 8.715], [5.44, 9.821, 7.204], [5.764, 9.775, 5.597], [8.961, 4.293, 8.354], [3.826, 9.733, 11.947], [6.92, 8.46, 11.247], [1.301, 1.633, 8.615], [3.611, 1.467, 5.678], [2.461, 5.691, 5.166], [7.218, 6.63, 13.422], [8.666, 0.412, 7.276], [9.567, 0.96, 10.615], [1.766, 6.825, 7.412], [1.132, 0.018, 8.813], [6.324, 6.992, 7.351], [7.914, 4.317, 9.637], [3.704, 3.106, 11.012], [6.371, 1.542, 8.146], [6.106, 6.777, 5.746], [8.553, 8.351, 11.204], [8.414, 3.063, 7.424], [5.112, 5.533, 5.342], [2.326, 9.929, 9.726], [1.471, 6.856, 5.803], [6.342, 8.319, 9.738], [10.326, 10.296, 9.786], [4.819, 0.511, 5.002], [3.556, 3.583, 15.526], [8.879, 8.308, 6.683], [5.078, 3.418, 10.161], [3.632, 4.993, 7.389], [3.628, 3.132, 5.356], [7.43, 7.562, 14.72], [0.117, 2.263, 10.793], [9.606, 7.668, 12.225], [6.388, 7.216, 12.17], [1.202, 9.896, 5.748], [1.726, 8.403, 5.269], [6.35, 4.454, 10.322], [1.096, 9.805, 7.353], [4.09, 7.516, 8.432], [7.354, 10.024, 5.27], [8.989, 0.929, 12.103], [2.392, 3.578, 10.122], [1.017, 2.933, 9.567], [10.402, 6.494, 5.536], [4.17, 9.381, 23.564], [9.427, 9.376, 23.576], [5.316, 0.628, 23.998], [8.032, 0.646, 17.444], [6.129, 4.148, 16.443], [0.39, 2.376, 22.18], [4.181, 2.635, 18.201], [5.642, 5.88, 22.179], [5.313, 4.13, 23.993], [5.433, 7.275, 16.761], [4.166, 5.877, 23.564], [8.172, 2.376, 21.993], [5.013, 0.68, 17.688], [1.508, 0.628, 22.462], [6.721, 4.262, 20.28], [2.991, 5.965, 19.925], [8.762, 5.067, 15.968], [8.201, 5.857, 19.922], [0.393, 9.377, 22.181], [8.168, 5.879, 21.992], [9.138, 0.427, 19.049], [9.096, 2.409, 17.324], [1.068, 4.424, 16.176], [1.502, 7.626, 22.458], [5.945, 3.852, 18.474], [2.905, 2.183, 19.857], [9.441, 7.248, 19.301], [2.876, 0.632, 23.937], [5.902, 7.947, 18.665], [0.07, 7.622, 23.991], [2.689, 4.084, 17.325], [5.312, 7.628, 23.995], [7.007, 5.924, 18.227], [1.773, 8.97, 18.102], [8.131, 0.628, 23.955], [7.042, 5.978, 16.141], [4.167, 2.377, 23.566], [1.586, 0.709, 20.295], [2.915, 5.874, 21.975], [6.879, 7.476, 20.355], [1.504, 4.126, 22.459], [2.921, 9.388, 21.976], [2.856, 6.339, 15.286], [5.648, 9.38, 22.184], [9.906, 3.463, 15.802], [9.495, 4.335, 19.669], [2.873, 4.129, 23.932], [9.424, 2.373, 23.576], [0.388, 5.875, 22.176], [1.864, 5.902, 18.193], [8.127, 7.628, 23.949], [6.758, 4.128, 22.475], [0.069, 4.124, 23.994], [4.296, 9.238, 18.044], [2.92, 2.375, 21.975], [6.691, 9.74, 18.16], [2.873, 7.63, 23.927], [6.605, 1.903, 18.422], [2.954, 9.317, 19.715], [2.139, 4.104, 20.398], [9.422, 5.874, 23.575], [0.651, 1.781, 15.479], [8.126, 4.127, 23.949], [8.176, 9.385, 21.994], [0.537, 7.418, 18.283], [0.074, 0.625, 23.996], [7.768, 2.52, 13.988], [6.762, 0.629, 22.479], [10.408, 3.861, 13.83], [5.647, 2.378, 22.185], [6.757, 7.629, 22.476], [8.767, 6.297, 12.778], [10.258, 7.662, 16.426], [4.216, 5.024, 18.595], [7.478, 0.238, 13.837], [9.08, 3.742, 12.159], [4.414, 9.302, 14.436], [4.14, 0.556, 19.698], [5.571, 3.232, 14.346], [5.308, 1.095, 13.426], [1.331, 9.533, 15.26], [1.599, 2.681, 18.331], [3.419, 8.259, 16.105], [2.148, 4.716, 13.996], [1.672, 7.586, 20.282], [9.797, 8.638, 13.546], [3.84, 3.643, 12.548], [6.345, 0.912, 15.997], [10.01, 2.287, 19.578], [3.296, 0.535, 16.48], [2.376, 6.056, 12.328], [0.438, 7.421, 11.37], [4.213, 7.635, 19.853], [1.97, 0.736, 15.345], [10.153, 8.936, 15.277], [8.937, 10.146, 15.721]]}, "structure_after_r2SCAN": {"cell_angstrom": [10.5, 10.5, 29.0], "elements": "O O O Si O Si O Si O O O Si Si O Si O Si O O Si O O O Si Si O O O Si Si O Si O Si O Si O Si O Si O O Si O Si O O O O Si O O O O O O O O O O Si O Si O Si O O O O O Si O Hf Hf O Hf O O O O O O Hf O Hf Hf O Hf O Hf O O O O O Hf Hf Hf O O Hf O Hf O O O O Hf Hf O O O Hf O O O Hf O O Hf O O O Hf O O O O O O Hf O Hf O O O Hf O O Hf O O Hf O O O Th Th O O Th O O O Th Th O O O O Th O O O O Ge Ge O", "tags": "111010011010001111101001000000111001010101100100101101010011110010001110222112122122121111221112111212121121212122121122212221212111212212121221111111111111111111111111", "positions_angstrom": [[2.378, 6.063, 9.696], [3.339, 1.552, 11.048], [4.79, 0.112, 9.561], [3.048, 6.274, 8.234], [5.788, 5.809, 9.661], [3.704, 4.766, 5.768], [3.866, 1.414, 7.279], [3.554, 0.039, 10.57], [2.968, 0.886, 13.695], [5.513, 8.206, 5.154], [6.811, 4.179, 11.815], [8.765, 9.824, 6.086], [5.03, 0.634, 8.096], [2.208, 0.648, 5.33], [4.29, 10.521, 13.284], [6.696, 9.836, 11.958], [5.652, 7.19, 8.8], [0.455, 4.854, 11.281], [8.457, 1.574, 9.626], [8.962, 6.721, 6.278], [6.698, 5.427, 14.024], [8.94, 5.704, 7.557], [10.147, 10.12, 5.242], [1.466, 6.12, 11.041], [7.987, 1.631, 8.073], [7.657, 6.452, 5.307], [0.04, 3.918, 8.715], [5.44, 9.821, 7.204], [5.764, 9.775, 5.597], [8.961, 4.293, 8.354], [3.907, 9.73, 11.898], [6.982, 8.503, 11.164], [1.291, 1.621, 8.552], [3.611, 1.467, 5.678], [2.461, 5.691, 5.166], [7.383, 6.711, 13.311], [8.666, 0.412, 7.276], [9.606, 0.953, 10.592], [1.766, 6.825, 7.412], [1.142, 0.014, 8.802], [6.324, 6.992, 7.351], [7.934, 4.33, 9.636], [3.736, 3.102, 10.882], [6.371, 1.542, 8.146], [6.106, 6.777, 5.746], [8.614, 8.402, 11.089], [8.414, 3.063, 7.424], [5.112, 5.533, 5.342], [2.337, 9.931, 9.711], [1.471, 6.856, 5.803], [6.369, 8.333, 9.676], [10.332, 10.285, 9.754], [4.819, 0.511, 5.002], [3.73, 3.573, 15.312], [8.879, 8.308, 6.683], [5.123, 3.378, 10.044], [3.632, 4.993, 7.389], [3.628, 3.132, 5.356], [7.645, 7.644, 14.591], [0.171, 2.249, 10.752], [9.704, 7.706, 12.054], [6.486, 7.242, 12.088], [1.202, 9.896, 5.748], [1.726, 8.403, 5.269], [6.363, 4.432, 10.288], [1.096, 9.805, 7.353], [4.09, 7.516, 8.432], [7.354, 10.024, 5.27], [9.077, 0.922, 12.09], [2.45, 3.551, 9.961], [1.041, 2.92, 9.51], [10.402, 6.494, 5.536], [4.493, 9.275, 23.363], [9.75, 9.27, 23.375], [5.64, 0.522, 23.797], [8.303, 0.531, 17.373], [6.359, 4.123, 16.256], [0.713, 2.27, 21.978], [4.46, 2.564, 18.021], [5.965, 5.774, 21.978], [5.636, 4.025, 23.792], [5.674, 7.222, 16.59], [4.489, 5.771, 23.362], [8.496, 2.27, 21.792], [5.268, 0.599, 17.528], [1.831, 0.522, 22.26], [7.042, 4.158, 20.075], [3.257, 5.878, 19.732], [9.007, 5.069, 15.923], [8.489, 5.794, 19.719], [0.716, 9.272, 21.98], [8.491, 5.774, 21.791], [9.422, 0.354, 18.949], [9.32, 2.331, 17.24], [1.266, 4.37, 16.068], [1.826, 7.521, 22.256], [6.219, 3.778, 18.282], [3.192, 2.086, 19.659], [9.677, 7.204, 19.031], [3.2, 0.527, 23.735], [6.145, 7.856, 18.512], [0.393, 7.516, 23.79], [2.935, 4.012, 17.147], [5.635, 7.522, 23.793], [7.232, 5.863, 18.072], [2.022, 8.878, 17.894], [8.454, 0.522, 23.753], [7.27, 5.955, 16.008], [4.49, 2.271, 23.365], [1.895, 0.598, 20.098], [3.238, 5.768, 21.773], [7.166, 7.393, 20.173], [1.827, 4.02, 22.258], [3.244, 9.283, 21.775], [3.062, 6.297, 15.186], [5.971, 9.275, 21.983], [10.092, 3.428, 15.737], [9.818, 4.317, 19.424], [3.196, 4.023, 23.731], [9.748, 2.268, 23.374], [0.711, 5.769, 21.974], [2.144, 5.812, 18.009], [8.45, 7.523, 23.748], [7.081, 4.023, 22.274], [0.392, 4.019, 23.792], [4.544, 9.154, 17.858], [3.243, 2.27, 21.774], [6.952, 9.644, 18.044], [3.196, 7.524, 23.725], [6.858, 1.815, 18.245], [3.195, 9.239, 19.511], [2.4, 3.997, 20.201], [9.745, 5.768, 23.374], [0.854, 1.761, 15.361], [8.45, 4.021, 23.748], [8.5, 9.28, 21.792], [0.803, 7.315, 18.058], [0.397, 0.519, 23.795], [7.903, 2.554, 13.899], [7.085, 0.523, 22.277], [10.51, 3.837, 13.772], [5.97, 2.272, 21.984], [7.08, 7.523, 22.275], [8.886, 6.333, 12.622], [10.572, 7.588, 16.186], [4.493, 4.935, 18.443], [7.573, 0.179, 13.827], [9.133, 3.701, 12.159], [4.751, 9.373, 14.313], [4.42, 0.462, 19.509], [5.718, 3.314, 14.109], [5.472, 1.175, 13.265], [1.581, 9.523, 15.072], [1.872, 2.58, 18.147], [3.68, 8.219, 15.912], [2.221, 4.737, 13.872], [1.933, 7.49, 20.08], [10.014, 8.636, 13.373], [3.869, 3.726, 12.376], [6.608, 0.75, 15.863], [10.296, 2.252, 19.427], [3.519, 0.508, 16.369], [2.422, 6.258, 12.325], [0.462, 7.421, 11.112], [4.466, 7.547, 19.674], [2.186, 0.731, 15.252], [10.412, 8.911, 15.1], [9.197, 10.09, 15.617]]}, "run_times": ["melt and quench of 2 cells with the learned potential PET-MAD, 64 runs (168 atoms): 3,576 to 6,918 s each on 4 vCPUs (AMD EPYC, Intel Xeon).", "r²SCAN relaxation, 127 runs (168 atoms): 183 to 1,219 s each on 16 vCPUs (AMD EPYC, Intel Xeon).", "HSE06 single point, 4 runs (168 atoms): 518 to 1,259 s each on 16 vCPUs (AMD EPYC, Intel Xeon)."]}